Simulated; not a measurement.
{"formula": "Mg4P6ON12", "space_group": "I-43m", "property": "surface energy and band edges", "of": {"face": "(1 1 0)", "termination": "half a plane of P, with 2 N at 0.26 Å beneath it as cut"}, "method": {"name": "r²SCAN on a slab, with HSE06 for the band edges that are marked so", "program": "dft", "known_error": "In our tests on ten faces, ionisation energies were on average 0.4 eV off in HSE06 and 0.8 in r²SCAN, and up to 1.1 and 1.7 too low (MgO), and seven faces' affinities 0.3 and 0.4 eV off on average, and up to 0.9 and 1.2; the surface energy is untested."}, "notes": ["The band edges are the crystal's own, and leave out the face's states in the gap.", "The cut leaves half of one plane on each side, and a face that ends in a whole plane can have very different values.", "The cut breaks 8.6 Mg–N (2.08 Å) and 8.6 P–N (1.63 Å) bonds per nm², for the two new faces together.", "The slab is bare and stoichiometric. A learned potential (PET-OMat) chose its cut and starting positions, from which r²SCAN relaxed it, with its middle held. A reconstruction may have been missed.", "The remaining notes are on the crystal's structure and ground state.", "The gap in r²SCAN is typically 20 to 30% too narrow, by our tests."], "caution": "Some of these results are doubtful; see the notes after them.", "structure": {"cell": {"a": 8.091}, "sites": [["Mg", "8c", 0.1487, 0.1487, 0.1487], ["P", "12d", 0.25, 0.5, 0], ["O", "2a", 0, 0, 0], ["N", "24g", 0.139, 0.139, 0.4056]], "relaxed_in": "r²SCAN", "starting_structure": "a guess, made by putting other elements into another crystal's structure, and relaxing or resizing it with learned potentials", "slab": {"atoms": 138, "thickness_A": 17.2, "surface_cell": {"a": 7.01, "b": 13.42, "gamma": 100.0}}}, "values": {"surface_energy_J_per_m2": 2.9, "ionisation_energy_eV": 6.79, "electron_affinity_eV": 2.39, "ionisation_energy_hse06_eV": 7.38, "electron_affinity_hse06_eV": 2.07, "gap_at_face_eV": 1.18, "filled_surface_states_above_valence_top_eV": 1.3, "empty_surface_states_below_conduction_bottom_eV": 1.92, "tensile_surface_stress_averaged_over_directions_N_per_m": 5.1, "outer_atoms_move_out_from_slab_middle_A": {"P": -0.43}}, "ground_state": {"method": "r²SCAN", "program": "dft", "energy_above_hull_meV_per_atom": 0, "magnetic_order": "none"}, "notes_on_the_results": {"notes": ["Relaxing forms new N–N bonds of 1.63 Å.", "It moves N atoms by up to 1.3 Å, so the values are of a face that has rearranged, and may no longer end as it was cut.", "The face's states suggest that broken P–N bonds are left dangling, and a face that rebonds can have a far lower energy and other band edges.", "Another cut of this face, which the learned potential puts about as low or lower, wasn't calculated to the end or failed a check."]}, "run_times": {"this_property": ["The learned potential PET-OMat, first guess at the structure, which DFT may not use (23 atoms): 12 s on 4 vCPUs (AMD EPYC).", "The learned potential PET-OMat, screening and relaxations of candidate slabs, 4 runs: from 3.2 min (at most 128 atoms, 1 face) to 4.3 min (at most 128 atoms, 6 faces) on 16 vCPUs, summing to 14 min.", "r²SCAN single point, 19 runs: from 14 s (92 atoms, 2 k-points, cell with vacuum) to 5.7 min (92 atoms, 40 k-points, cell with vacuum) on 16 vCPUs, summing to 38 min.", "r²SCAN single point, 6 runs: from 14 s (23 atoms, 54 k-points) to 67 s (46 atoms, 30 k-points) on 4 vCPUs (Intel Xeon), summing to 4.0 min.", "r²SCAN relaxation in a fixed cell, 7 runs (cell with vacuum): from 19 s (69 atoms, 4 k-points, 6 steps) to 13 min (138 atoms, 24 k-points, 9 steps) on 16 vCPUs (Intel Xeon), summing to 25 min.", "r²SCAN single point with band energies, 2 runs (cell with vacuum): 2.9 min (115 atoms, 16 k-points, bands at 16 k-points) and 5.1 min (138 atoms, 6 k-points, bands at 17 k-points) on 16 vCPUs (Intel Xeon).", "r²SCAN single point with band energies (23 atoms, 3×3×3 k-mesh, bands at 1 k-point): 10 s on 4 vCPUs (Intel Xeon).", "HSE06 single point with band energies (23 atoms, 3×3×3 k-mesh, bands at 5 k-points): 32 s on 16 vCPUs (AMD EPYC).", "HSE06 single point, 3 runs (cell with vacuum): from 66 s (69 atoms, 4 k-points) to 3.7 min (92 atoms, 6 k-points) on 16 vCPUs (Intel Xeon), summing to 6.6 min.", "Together these used 25 vCPU-hours.", "These runs were for 6 cuts of its faces together."]}}